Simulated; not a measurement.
{"title": "On bare rutile SnO₂(110), Ga(CH₃)₃ converts the oxide: one Sn atom leaves with CH₃ ligands, and the rest of the reagent stays", "sort": "conversion", "process": "A model of a step in thermal atomic layer etching. Materials and reagents are varied systematically, so this pair needn't be a known or workable etch.", "surface": "bare rutile SnO₂(110). The reacting atom is one of the top Sn atoms, chosen for its low coordination. It starts with 5 O as neighbours.", "notation": "Each energy is that of its equation's right side less the left, so it's negative where energy is released. What isn't in square brackets is a gas.", "series": [{"series": "On oxides, Ga(CH₃)₃ converts the oxide: a metal atom leaves with CH₃ ligands, and the rest of the reagent stays", "what_changes": "the surface", "here": "bare rutile SnO₂(110)"}, {"series": "On the (110) face of a rutile dioxide, Ga(CH₃)₃ converts the oxide: a metal atom leaves with CH₃ ligands, and the rest of the reagent stays", "what_changes": "the compound", "here": "SnO₂"}, {"series": "On bare rutile SnO₂(110), a reagent converts the oxide: one Sn atom leaves with CH₃ ligands, and the rest of the reagent stays", "what_changes": "the reagent", "here": "Ga(CH₃)₃"}, {"series": "On bare rutile SnO₂(110), M(CH₃)₃ converts the oxide: one Sn atom leaves with CH₃ ligands, and the rest of the reagent stays", "what_changes": "the central atom M", "here": "Ga"}], "method": {"slab": "The slab was cut from the bulk crystal, with 4 trilayers, of which the lowest 2 are held. Its back is bare and relaxed. For this record DFT relaxed all but the 72 held atoms of the slab's 144 (Sn₄₈O₉₆), in a periodic cell of 11.71 by 11.71 Å at 70° (1.29 nm²) that is 32.5 Å high.", "dft": "Plane-wave PAW DFT in our DFT code, with a cutoff of 570 eV (around which the plane waves fade out), the Γ point alone, Gaussian smearing of 0.02 eV and a dipole correction. Each gas is one molecule in a box, at the same cutoff. Structures were converged on r²SCAN+rVV10's own forces, to 0.03 eV/Å unless a doubt says otherwise, by our optimiser, in which a learned potential only chooses the next point. Each energy is then a single point with a search for lower electronic states, magnetic ones included. The values in HSE06-D3(BJ), rev-vdW-DF2, RPBE and ωB97M-V are such single points on r²SCAN+rVV10's structures, and not those methods' own minima or saddles. RPBE has no dispersion term, so can put a state that dispersion binds, as it does a large adsorbed molecule, far too high.", "search": "Each changed surface was searched with the potential PET-MAD-S 1.6, learned from r²SCAN without spin, with D3(BJ) added, in 528 relaxations from random starts, short hot dynamics, ligands placed anew and hops of anions. Only forms in which every ligand is whole and bonded to some metal atom or the new centre, and no other metal atom has moved by over 1.6 Å, were counted. Those counts include a deeper search, from new starts and with more moves of anions, for the surface with 2 Ga in place of its Sn atom, and 2 CH₃ adsorbed. Molecules' shapes and spins were searched with the learned potential OrbMol-v2. DFT relaxed the lowest one or few of each, and its own lowest is given. A lower form may exist."}, "known_errors": ["This sort of step hasn't been checked against measurements on surfaces.", "A search with twice the effort and another seed led DFT to a form of one of the changed surfaces over 0.1 eV lower in 11 of 46 repeated cases (by up to 1.33 eV). Those repeats were made without any deeper search. On halides, slabs with 1.5 to 2.1 times the atoms changed 12 cases' energies by 0.076 eV on average (2.1% of their mean size), and by at most 0.22. VASP, on the same structures and where it found the same total moments, changed 26 cases' energies by 0.035 eV on average (1.3% of their mean size), and by at most 0.18. A finer k-mesh changed 24 cases' energies by 0.007 eV on average (0.2% of their mean size), and by at most 0.08.", "With two or more ligands on the atom, one search alone can miss a far lower form. ", "Molecules and crystals passed our check of the changes between like cases, against measured or tabulated enthalpies, which include the vibrations that these energies lack. r²SCAN+rVV10's mean errors, with their shares of the enthalpies' mean size, were 0.17 eV (5%) for 19 sublimations of halides, 0.10 eV (9%) for 13 gaseous dimers and adducts, 0.31 eV (33%) for 9 gas reactions that each exchange two to four F for Cl (half of it from InF₃ alone) and 0.33 eV (35%) for 4 reactions that form gaseous acetylacetonates. In the first two groups its values mostly lie above the enthalpies. On r²SCAN+rVV10's structures the four shares were 4, 8, 50 and 52% in HSE06-D3(BJ); 11, 10, 39 and 46% in rev-vdW-DF2; 43, 42, 41 and 53% in RPBE; 4, 5, 35 and 24% in ωB97M-V.", "Energies are electronic ones, extrapolated to no smearing, with no zero-point, thermal or entropy terms and no spin–orbit coupling. They hold for this slab and coverage, and the slab's size wasn't varied for this case.", "These are differences between minima. No barrier was calculated, nor any decomposition of the ligands, and each gas is the one written molecule, though some would condense or form larger ones.", "A conversion counts from the free reagent and the bare surface, so it includes the binding of all that stays. The merely adsorbed reagent may lie far lower, so a negative value doesn't show that the oxide is etched."], "doubts": ["Binding on this face changes with the number of layers. On the bare slab, split water is bound about 0.1 eV (6%) more weakly than with five or six."], "values": [{"quantity": "energy of the conversion", "definition": "[the starting surface] + 2 Ga(CH₃)₃ → [the surface with 2 Ga in place of its Sn atom, and 2 CH₃ adsorbed] + Sn(CH₃)₄", "eV": {"r²SCAN+rVV10": -4.0, "HSE06-D3(BJ)": -4.16, "rev-vdW-DF2": -3.63, "RPBE": -2.47, "ωB97M-V": -4.16}, "agreement": "The 4 methods with dispersion agree on the sign, and span 0.53 eV, or 13% of r²SCAN+rVV10's value. RPBE, without dispersion, has the same sign as r²SCAN+rVV10."}], "notes": ["In the search for the surface with 2 Ga in place of its Sn atom, and 2 CH₃ adsorbed, the learned potential met a form 1.77 eV below its own lowest, in which a ligand broke up or bonded to another atom than a metal's, and which DFT didn't calculate. That form was passed over, so the state may be metastable."], "states": {"about": "All of these are r²SCAN+rVV10's, unless a key names another method. An atom's number is its place in the cell, and a bonded neighbour is any atom within about 1.3 times the sum of the covalent radii. A slab's gap and edges are those of the whole thin slab at its k-points, surface states and underside included, so they aren't the material's own. Where a molecule has no bound empty level, its LUMO is a state of its box. The dipole is the whole cell's, and is positive where its positive end is on top. Numbers differ from state to state. Positions are those of the reacting atom, its ligands and their bonded neighbours, or of the atoms around a vacancy, with the vacuum along +z.", "each": [{"state": "the starting surface", "formula": "Sn₄₈O₉₆", "bonded_neighbours_Å": {"Sn116": "O104 1.98, O127 2.05, O128 2.05, O134 2.05, O133 2.05"}, "bonds_that_tie_it_to_the_surface_Å": {"Sn116": [1.98, 2.05, 2.05, 2.05, 2.05]}, "bader_charges_e": {"Sn116": 2.53}, "gap_eV": {"r²SCAN+rVV10": 1.44, "HSE06-D3(BJ)": 2.43}, "band_edges_from_the_vacuum_eV": {"r²SCAN+rVV10": {"highest_filled": -7.84, "lowest_empty": -6.4}, "HSE06-D3(BJ)": {"highest_filled": -8.65, "lowest_empty": -6.22}}, "dipole_e_Å": -0.02}, {"state": "Ga(CH₃)₃", "formula": "GaC₃H₉", "bonded_neighbours_Å": {"Ga1": "C2 1.96, C10 1.96, C6 1.96"}, "bader_charges_e": {"Ga1": 1.31, "C10": -0.41}}, {"state": "the surface with 2 Ga in place of its Sn atom, and 2 CH₃ adsorbed", "formula": "Ga₂Sn₄₇C₂H₆O₉₆", "other_starts_relaxed_by_dft_lie_higher_by_eV": [0.28, 0.37, 0.4, 0.4, 0.61], "bonded_neighbours_Å": {"Ga144": "O104 1.80, O127 1.84, O126 1.85, O113 1.92", "Ga145": "O139 1.89, O133 1.96, O132 1.97, C146 1.92"}, "bonds_that_tie_it_to_the_surface_Å": {"Ga144": [1.8, 1.84, 1.85, 1.92], "Ga145": [1.89, 1.96, 1.97]}, "ligands'_bonds_to_metal_atoms_Å": ["CH₃: C146–Ga145 1.92", "CH₃: C150–Sn117 2.14"], "bader_charges_e": {"Ga144": 1.93, "Ga145": 1.66, "C146": -0.41, "C150": -0.38, "sum over the ligands": -0.54}, "gap_eV": {"r²SCAN+rVV10": 1.43, "HSE06-D3(BJ)": 2.27}, "band_edges_from_the_vacuum_eV": {"r²SCAN+rVV10": {"highest_filled": -7.34, "lowest_empty": -5.9}, "HSE06-D3(BJ)": {"highest_filled": -8.0, "lowest_empty": -5.73}}, "dipole_e_Å": 0.27}, {"state": "Sn(CH₃)₄", "formula": "SnC₄H₁₂", "bonded_neighbours_Å": {"Sn1": "C14 2.15, C6 2.15, C10 2.15, C2 2.15"}, "bader_charges_e": {"Sn1": 1.61, "C2": -0.39, "C6": -0.39, "C10": -0.39, "C14": -0.39}, "homo_lumo_gap_eV": {"r²SCAN+rVV10": 6.39, "HSE06-D3(BJ)": 6.62}}]}, "run_times": ["r²SCAN+rVV10 relaxation in our DFT code, with the learned potential PET-MAD choosing the steps, 7 runs (144 to 153 atoms): 77 to 197 s each on 16 vCPUs (AMD EPYC, Intel Xeon).", "r²SCAN+rVV10 single point in our DFT code, with a search for lower electronic states, 7 runs (144 to 153 atoms): 75 to 355 s each on 16 vCPUs (AMD EPYC, Intel Xeon).", "search for low forms with the learned potential PET-MAD and D3(BJ), 4 runs (147 to 153 atoms): 2,041 to 5,277 s each on 16 vCPUs (AMD EPYC, Intel Xeon).", "search for low forms with the learned potential PET-MAD and D3(BJ) (144 atoms): 1,638 s on 32 vCPUs (Intel Xeon).", "rev-vdW-DF2 single point in our DFT code, with a search for lower electronic states, 2 runs (144 to 153 atoms): 55 to 163 s each on 16 vCPUs (AMD EPYC, Intel Xeon).", "RPBE single point in our DFT code, with a search for lower electronic states, 2 runs (144 to 153 atoms): 53 to 129 s each on 16 vCPUs (AMD EPYC, Intel Xeon).", "HSE06-D3(BJ) single point in our DFT code, with a search for lower electronic states (144 atoms): 14 s on one H200.", "ωB97M-V single point in our DFT code, with a search for lower electronic states (144 atoms): 31 s on one H200.", "search for a molecule's low forms with the learned potential OrbMol-v2, 2 runs (13 to 17 atoms): 24 to 56 s each on 8 vCPUs (AMD EPYC).", "r²SCAN+rVV10 relaxation of a molecule in our DFT code, with the learned potential OrbMol-v2 choosing the steps, 2 runs (13 to 17 atoms): 18 to 38 s each on 16 vCPUs (AMD EPYC).", "r²SCAN+rVV10 single point of a molecule in our DFT code, with a search for lower electronic states, 2 runs (13 to 17 atoms): 48 to 147 s each on 8 vCPUs (AMD EPYC, AMD EPYC 9755).", "rev-vdW-DF2 single point of a molecule in our DFT code, with a search for lower electronic states, 2 runs (13 to 17 atoms): 28 to 106 s each on 8 vCPUs (AMD EPYC, AMD EPYC 9755).", "RPBE single point of a molecule in our DFT code, with a search for lower electronic states, 2 runs (13 to 17 atoms): 14 to 48 s each on 8 vCPUs (AMD EPYC, AMD EPYC 9755).", "HSE06-D3(BJ) single point of a molecule in our DFT code, with a search for lower electronic states (13 atoms): 14 s on one H200.", "ωB97M-V single point of a molecule in our DFT code, with a search for lower electronic states (13 atoms): 19 s on one H200.", "HSE06-D3(BJ) single point in our DFT code, with a search for lower electronic states (153 atoms): 19 s on one H100.", "ωB97M-V single point in our DFT code, with a search for lower electronic states (153 atoms): 50 s on one H100.", "HSE06-D3(BJ) single point of a molecule in our DFT code, with a search for lower electronic states (17 atoms): 37 s on 16 vCPUs (AMD EPYC).", "ωB97M-V single point of a molecule in our DFT code, with a search for lower electronic states (17 atoms): 197 s on 16 vCPUs (Intel Xeon)."]}